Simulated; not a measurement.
{"formula": "Zr3VSe8", "space_group": "C2/m", "property": "band gap", "method": {"name": "HSE06, without phonons or spin–orbit coupling", "program": "dft", "known_error": "In our tests HSE06 left no gap in two magnets that are measured to have one of about 1 eV or more."}, "notes": ["The calculation keeps the crystal's symmetry, so it could miss a gap that needs orbitals or charges to order, or atoms to pair.", "The remaining notes are on the crystal's structure and ground state.", "Without a U, r²SCAN+rVV10 can turn an insulating sulfide or selenide with moments into a metal, as r²SCAN did GaV₄S₈ in our tests, though most such metals had no gap in HSE06 either.", "r²SCAN+rVV10 can give a metal moments that are too large, or that the real one lacks, and can choose the wrong order."], "caution": "The crystal's structure or ground state is in some doubt; see the notes after the results.", "structure": {"cell": {"a": 12.817, "b": 7.42, "c": 7.647, "beta": 124.1}, "sites": [["Zr", "2a", 0, 0, 0], ["Zr", "4e", 0.25, 0.25, 0], ["V", "2b", 0, 0.5, 0], ["Se", "4i", 0.2517, 0, 0.2539], ["Se", "4i", 0.2587, 0, 0.7551], ["Se", "8j", -0.002, 0.2606, 0.7558]], "relaxed_in": "r²SCAN+rVV10", "starting_structure": "a calculated one from the Alexandria database"}, "values": {"band_gap_eV": 0.0}, "ground_state": {"method": "r²SCAN+rVV10", "program": "dft", "energy_above_hull_meV_per_atom": 67, "band_gap_eV": 0.0, "magnetic_order": "antiferromagnetic", "kind_of_order_is_decided_in_this_method": false}, "notes_on_the_results": {"notes": ["The valence and conduction bands overlap, by at least 0.59 eV.", "The remaining notes are on the crystal's structure and ground state.", "The crystal's structure is within 0.1 Å of space group R-3m.", "The magnetic order is undecided, since the lowest states are too close to rank with confidence."]}, "run_times": {"this_property": ["HSE06 single point with band energies, 2 runs (24 atoms, 30 k-points, bands at 9 k-points, spin-polarised): 4.0 to 9.3 min each on 32 vCPUs (Intel Xeon).", "PBEsol+U single point, 6 runs (24 atoms, 4 k-points, spin-polarised): 9 to 43 s each on 4 vCPUs (Intel Xeon), summing to 2.3 min.", "PBEsol+U search for the lowest filling of the orbitals (24 atoms, 4 k-points, spin-polarised, light settings): 6.3 min on 4 vCPUs (Intel Xeon).", "Together these used 7.7 vCPU-hours."]}}